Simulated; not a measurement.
{"kind": "the pinning of a ferroelectric domain wall by a point defect", "material": "AlN", "phase": "wurtzite (P6₃mc), whose non-polar parent has flat hexagonal layers. That phase is assumed, and needn't be the stable one, nor switch in practice", "condition": "on its own relaxed lattice", "wall": "180° wall on (11-20), the armchair inversion boundary", "defect": "C in place of N, with a charge of −1", "site": "at (0.667, 0.333, 0) of the non-polar parent's cell", "method": "Plane-wave PAW DFT at 0 K, with no applied field and no zero-point energy, in our DFT code, whose builds are named with the runs below. The main method is r²SCAN+rVV10, on whose forces the structures were relaxed. The periodic cell has 240 sites and two walls, and is 23 Å long. Its vectors are held at the clean cell's, midway through a step. The defect repeats every 9.9 Å along the wall, one to 107 Å², and every energy is for that area. A uniform background balances its charge, with no correction. Its images make a charged sheet, whose field can attract a wall that is more polarisable than a domain. One wall was put at 6 places, 1.6 Å apart. At each, the defect began on its own site, wherever the switching had carried that, and its diffusion wasn't searched. Deep in a domain the defect lies 7.0 Å or more from either wall. Each time DFT relaxed it, the learned potential PET-MAD then relaxed 11 shaken copies, and DFT tried the lowest other forms that it found, and those from the wall's other places, if any. A wall's stated distance leaves out any slide or lean of under a fifth of a step. At its lowest place, the host's moves and any empty site count from a clean cell whose wall lies only about there, which can shift them by 0.1 Å or more. A climbing elastic band joins each place to the next. It began on the clean wall's path, and on another too where PET-MAD found a lower one from other orders of the moving rows. The wall was held flat, so that all the rows of atoms in one plane reverse together, and PET-MAD proposed the band's steps. A wall that moves row by row meets lower barriers. The values in r²SCAN, PBEsol, LDA and HSE06 are single points on the main method's structures, stretched to each one's own lattice, which tend to agree better than separate relaxations would. Our DFT code's energies are on a shifted 2×2×1 k-mesh, at a cutoff of 540 eV (510 in HSE06). Its search for lower electronic states was on for each of those points, which were closed shells, without spin.", "numerical_checks": "For 55 cases in AlN, GaN and ZnO, a cell of 1.5 or 2 times the area, with longer columns, changed 54 bindings by 0.012 eV on average (7% of their mean size, and 0.15 eV at most, though some under 0.04 eV rose by half or more), and one by 0.22 eV, or 46% (GaN's N vacancy with a charge of +3, which took another form in the wider cell). But the barrier through the defect, less the clean wall's, fell in 46 of the 47 that have one, on average by about 100% of its mean size, and in nine enough to change its sign. For three defects in PbTiO₃, at 2.25 times the area, those two changes were 27% and 87%. For six at HfO₂'s Pbca wall, at twice the area, they were 7% and 104%, and for a charged vacancy the second changed sign. At another of HfO₂'s (010) walls three bindings fell by 8 to 38%, most for a charged vacancy that had held the wall partway through a step. So barriers, and such bindings, hold only for the cell that is named. Other walls of fluorites, and the niobates, hadn't been compared so. In 16 cases VASP's bindings on the same structures differed by 4% on average. Three times as many shaken copies changed none of 15 defects in AlN, HfO₂ and PbTiO₃ by over 1 meV, but shakes can miss a lower form altogether. Only fluorites can have had such starts, and the method says if they did. ", "series": ["The 180° wall on (11-20), the armchair inversion boundary, in AlN, on its own relaxed lattice, with a defect at (0.667, 0.333, 0) of the non-polar parent's cell, in a supercell of 240 sites, changing the defect"], "lab_check": "No measured barrier or binding energy was found, nor any directly measured wall energy, so those are unchecked. The main method met five of six marks on walls' structure and gap, which were set beforehand. At GaN's (10-10) wall one domain's Ga layers lie 7.5 pm along c from the other's N layers, against a measured 8 ± 1 (7% less), and the wall expands by 4.7 pm, against 0 ± 4, which is the miss (1.7% of the planes' spacing; Labat et al., doi:10.1021/acsnano.5b03857). That plane is lower than (11-20), as is seen. The gap there is unchanged within 0.4%, where luminescence suggests a fall of 0.55% (arXiv:1607.04036). That met its mark only barely, so small changes of a gap shouldn't be trusted. In GaN with 31% Sc, the steps between facing columns are 2% larger for the metals, and 15% smaller for N, than those imaged in a film that its authors modelled at that share (arXiv:2312.08645).", "frame": "The wall lies in the xy plane, with the domain A above it and B below, and a step moves it upwards, so that B grows. From the non-polar parent, A's cations are shifted against its anions towards +x, and B's towards −x, and at a 90° wall both towards +z as well. A row is a line of atoms along x.", "meanings": "The binding energy is how far the lowest of the wall's places lies below the defect deep in the domain that it prefers. It's about zero or negative for a defect that repels the wall. The highest climb is the largest rise from any place to a later one as the wall passes, where steps beyond those calculated are taken to have the clean barrier.", "binding_energy_eV": {"r²SCAN+rVV10": -0.007, "r²SCAN": -0.006, "PBEsol": -0.007, "LDA": -0.008, "HSE06": -0.006}, "energy_deep_in_B_less_that_deep_in_A_eV": {"r²SCAN+rVV10": 0.0, "r²SCAN": 0.0, "PBEsol": 0.0, "LDA": 0.0, "HSE06": 0.0}, "clean_wall's_barrier_eV": {"r²SCAN+rVV10": 2.042, "r²SCAN": 2.048, "PBEsol": 1.873, "LDA": 1.946, "HSE06": 2.017}, "barrier_of_the_step_through_the_defect_upwards_and_downwards_eV": {"r²SCAN+rVV10": [1.884, 1.884], "r²SCAN": [1.894, 1.894], "PBEsol": [1.72, 1.72], "LDA": [1.787, 1.787], "HSE06": [1.861, 1.861]}, "highest_climb_to_pass_the_defect_upwards_and_downwards_eV": {"r²SCAN+rVV10": [2.091, 2.091], "r²SCAN": [2.096, 2.096], "PBEsol": [1.921, 1.92], "LDA": [1.994, 1.994], "HSE06": [2.065, 2.065]}, "agreement": "Every method puts the defect's binding energy to the wall within 0.02 of zero. The methods agree on the sign of the barrier of the step through the defect, as the mean of its two directions, less the clean wall's, and span 3% of the largest value. The methods agree on the sign of the highest climb to pass the defect, in the harder direction, less the clean wall's barrier, and span 4% of the largest value.", "as_the_wall_passes": {"states": ["defect deep in A", "wall 3.9 Å below the defect", "top of band 1", "wall 2.3 Å below the defect", "top of band 2", "wall 0.8 Å below the defect", "top of band 3", "wall 0.8 Å above the defect", "top of band 4", "wall 2.3 Å above the defect", "top of band 5", "wall 3.9 Å above the defect", "defect deep in B"], "energies_eV": {"r²SCAN+rVV10": [0.0, 0.007, 2.091, 0.007, 2.063, 0.053, 1.937, 0.053, 2.063, 0.007, 2.071, 0.007, 0.0], "r²SCAN": [0.0, 0.007, 2.096, 0.006, 2.07, 0.058, 1.952, 0.058, 2.07, 0.007, 2.076, 0.007, 0.0], "PBEsol": [0.0, 0.007, 1.921, 0.009, 1.896, 0.048, 1.768, 0.048, 1.896, 0.009, 1.902, 0.007, 0.0], "LDA": [0.0, 0.008, 1.994, 0.008, 1.966, 0.045, 1.833, 0.045, 1.967, 0.008, 1.974, 0.008, 0.0], "HSE06": [0.0, 0.006, 2.065, 0.008, 2.041, 0.06, 1.921, 0.06, 2.042, 0.008, 2.046, 0.006, 0.0]}}, "in_r²SCAN+rVV10": {"clean_wall_energy_mJ_per_m2": 299, "single_domain": {"lattice_Å": {"a": 3.104, "c": 4.973}, "change_of_polarisation_as_the_wall_passes_by_Berry_phases_µC_per_cm2": 269.7}, "deep_in_A": {"C in place of N": {"distances_to_the_nearest_counter_ions_Å": [1.89, 1.89, 1.89, 1.91, 2.98], "Bader_charge": -3.09}, "furthest_move_of_a_host_atom": "Al, by 0.08 Å"}, "deep_in_B": {"C in place of N": {"distances_to_the_nearest_counter_ions_Å": [1.89, 1.89, 1.89, 1.91, 2.98], "Bader_charge": -3.09}, "furthest_move_of_a_host_atom": "Al, by 0.08 Å"}, "at_the_lowest_of_the_wall's_places": {"C in place of N": {"distances_to_the_nearest_counter_ions_Å": [1.88, 1.88, 1.89, 1.9, 2.99], "Bader_charge": -3.1}, "furthest_move_of_a_host_atom": "Al, by 0.07 Å"}}, "from_the_last_filled_level_to_the_first_empty_one_on_the_k-mesh_deep_in_A_deep_in_B_and_at_the_lowest_place_eV": {"about": "The charged sheet bends the bands across this cell, which can narrow these by 1 eV or more, and in a squat cell its images can widen them. So they're neither the crystal's gap nor a lone defect's level.", "r²SCAN+rVV10": [4.29, 4.29, 4.27], "HSE06": [4.99, 4.99, 4.97], "with_the_walls_and_no_defect": {"r²SCAN+rVV10": 5.43, "HSE06": 6.19}}, "structure_in_r²SCAN+rVV10": {"about": "The atoms within 3.9 Å of the defect at the lowest of the wall's places, in Å from it.", "atoms": ["C 0.000 0.000 0.000", "Al 0.574 0.921 -1.532", "Al 0.577 -1.793 -0.005", "Al 0.573 0.902 1.555", "Al -1.901 0.005 -0.005", "Al 2.991 -0.001 -0.002", "N 2.489 -1.822 0.001", "N 2.492 0.917 1.584", "N 2.517 0.919 -1.570", "N -2.550 0.925 -1.533", "N -2.548 -1.796 0.002", "N -0.001 2.707 -1.559", "N -2.546 0.908 1.567", "N -0.009 -2.727 -1.545", "N -0.019 -2.718 1.565", "N -0.019 2.718 1.580", "N -0.020 0.012 3.144", "N 0.481 0.002 -3.202", "Al -0.104 -1.755 -3.149", "Al 0.562 -1.779 3.089", "Al 0.567 3.571 -0.001", "Al -1.917 2.661 -1.525", "Al -1.913 -2.678 1.541", "Al -1.914 0.013 3.092", "Al -1.921 -2.697 -1.513", "Al -1.913 2.680 1.555"]}, "run_times": ["r²SCAN+rVV10 relaxation of the unit cell in our DFT code, with starts or steps proposed by the learned potential PET-MAD, and its Berry phases (4 atoms): 26 s on 8 vCPUs (AMD EPYC).", "r²SCAN+rVV10 relaxations and elastic bands of a clean wall in our DFT code, with starts or steps proposed by the learned potential PET-MAD (60 atoms): 322 s on 8 vCPUs (AMD EPYC).", "r²SCAN+rVV10 single points in our DFT code, with a search for lower electronic states (60 atoms): 61 s on 8 vCPUs (AMD EPYC).", "r²SCAN+rVV10 relaxations and elastic bands of the clean wall in the defect's cell, in our DFT code, with starts or steps proposed by the learned potential PET-MAD (240 atoms): 3,493 s on 16 vCPUs (AMD EPYC).", "r²SCAN+rVV10 relaxations of the defect with the wall at one place, in our DFT code, with starts or steps proposed by the learned potential PET-MAD, 8 runs (240 atoms): 176 to 432 s each on 16 vCPUs (AMD EPYC, Intel Xeon).", "r²SCAN+rVV10 relaxations in our DFT code, where the defect's forms at the wall's places differed, from each other's: 6 s on 16 vCPUs (AMD EPYC).", "r²SCAN+rVV10 elastic bands of one step of the wall, in our DFT code, with starts or steps proposed by the learned potential PET-MAD, 5 runs (240 atoms): 921 to 2,587 s each on 16 vCPUs (AMD EPYC, Intel Xeon).", "r²SCAN+rVV10 single points in our DFT code, with a search for lower electronic states, 2 runs (240 atoms): 378 to 661 s each on 16 vCPUs (AMD EPYC).", "r²SCAN relaxation of the unit cell in our DFT code, with starts or steps proposed by the learned potential PET-MAD, and its Berry phases (4 atoms): 22 s on 8 vCPUs (AMD EPYC).", "r²SCAN single points in our DFT code, with a search for lower electronic states, 2 runs (240 atoms): 440 to 807 s each on 16 vCPUs (AMD EPYC, Intel Xeon).", "PBEsol relaxation of the unit cell in our DFT code, with starts or steps proposed by the learned potential PET-MAD, and its Berry phases (4 atoms): 20 s on 8 vCPUs (AMD EPYC).", "PBEsol single points in our DFT code, with a search for lower electronic states, 2 runs (240 atoms): 165 to 353 s each on 16 vCPUs (AMD EPYC).", "LDA relaxation of the unit cell in our DFT code, with starts or steps proposed by the learned potential PET-MAD, and its Berry phases (4 atoms): 17 s on 8 vCPUs (AMD EPYC).", "LDA single points in our DFT code, with a search for lower electronic states, 2 runs (240 atoms): 189 to 375 s each on 16 vCPUs (AMD EPYC).", "HSE06 relaxation of the unit cell in our DFT code, with starts or steps proposed by the learned potential PET-MAD (4 atoms): 19 s on 8 vCPUs (AMD EPYC).", "HSE06 single points in our DFT code, with a search for lower electronic states, 2 runs (240 atoms): 85 to 153 s each on one H200."]}